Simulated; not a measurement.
{"material": "Gd₅Si₃ on β-Ga₂O₃(-201)", "family": "contacts to zinc oxide and gallium oxide", "design": {"semiconductor": "beta-Ga2O3", "face": "(-201)", "contact": "Gd5Si3"}, "name": "Gd₅Si₃ on β-Ga₂O₃(-201)", "semiconductor": "beta-Ga2O3", "semiconductor_face": "(-201)", "contact": "Gd5Si3", "contact_structure": "relaxed from COD 1533596", "contact_space_group": "P6_3/mcm", "spin": "none, so any magnetic order is left out", "terminating_element": null, "segregated_element": null, "method": "Periodic cells of alternating semiconductor and contact, each with two interfaces and its own orientation of the contact, which takes the strain. The learned potential PET-MAD chose each cell's endings and arrangement. The DFT code then relaxed all but the semiconductor's middle in r²SCAN (PAW, 480 eV). That build's own runs of the bulk crystals set its energies and levels against tables of the crystals' lattices, energies of formation and HSE06 band edges. A barrier joins r²SCAN's Fermi level to the bulk's HSE06 band edges through the electrostatic potential in that middle. It and the interface energy are means of the cell's two interfaces. The interface energy is against the bulk semiconductor and the strained contact, whose strain energy is the learned potential's, at the chemical potentials given, which are in the middle of any range that is left free, and against the pure element for any added atoms. That with no reservoir has each cell at the potentials that favour it least, of those that the two crystals allow. A relaxation has settled once its forces are under 0.12 eV/Å and the next step promises under 0.03 eV, or once they are under 0.35 eV/Å and two steps have gained under 0.03 eV.", "check_against_measurements": {"summary": "This method failed its comparison with measurements on such contacts. Against published electron barriers of 28 contacts on ZnO and β-Ga₂O₃, it was 0.57 eV off (root mean square), and 0.28 eV too low on average. The difference between two contacts was 0.75 eV off, which is worse than the 0.25 eV of predicting none, as it makes barriers vary with the metal far more than measured ones do. Compounds and interface energies are unchecked. That comparison came before the search was made to favour stoichiometric faces, and a rerun of most of its cases was still worse than predicting none. The calculated gaps of ZnO and β-Ga₂O₃ are only 2.50 and 4.19 eV, against a measured 3.35 (as quoted in Allen's thesis, University of Canterbury, 2008) and 4.88 (as quoted by Mock et al., Physical Review B 96, 245205, 2017), so hole barriers are probably too low. So these values are this method's, and aren't known to be a real contact's.", "properties": {}}, "notes": ["the 4f electrons of Gd are held in the core, as for a trivalent atom", "every interface is clean and at 0 K; the search lets the outer 3 to 4 Å of each crystal mix, which for a reactive metal can take up most or all of the contact, as that may be only 11 Å thick", "the search is short and can miss the lowest arrangement, and the barriers have no image lowering or band bending", "the k-mesh is shifted to leave out the zone's centre, so states at a band's very edge aren't sampled; a negative barrier means that the Fermi level lies in the band, and its size is rough", "the learned potential was given Y in place of Gd", "in choosing the cells, any more or less O than a stoichiometric face has was priced at whichever end of the semiconductor's range of chemical potentials favours it least"], "caution": "Some of these results are doubtful; see the notes after them.", "electron_barrier_eV": -0.48, "hole_barrier_eV": 4.66, "hse06_band_gap_eV": 4.19, "interface_energy_J_per_m2": -5.46, "interface_energy_with_no_reservoir_J_per_m2": -3.01, "values_are": "means over the cells", "cells_without_a_result": 0, "barrier_standard_error_eV": null, "barrier_standard_error_is": null, "chemical_potentials_against_the_elements_eV": {"Ga": -2.61, "O": -1.74, "Gd": -0.6, "Si": -1.0}, "cells": [{"contact_face": "(0001)", "contact_strains_percent": [6.8, -0.3], "area_angstrom2": 67.2, "formula": "Ga54Gd29O92Si16", "electron_barrier_eV": -0.48, "hole_barrier_eV": 4.66, "interface_energy_J_per_m2": -5.46, "rough_electron_barriers_at_the_semiconductors_upper_and_lower_faces_from_the_field_in_its_middle_eV": null, "depth_of_the_deepest_atom_whose_bonding_differs_from_the_bulks_angstrom": 4.7, "k_mesh": [4, 4, 1], "largest_force_eV_per_angstrom": 0.092, "relaxation_settled": true, "thickest_mixed_layer_angstrom": 6.6, "contact_atoms": 45, "contact_atoms_over_3.6_angstrom_from_the_semiconductors": 14, "structure_from_the_learned_potential": {"lattice_angstrom": [[4.557, 7.369, 0.0], [-4.557, 7.369, 0.0], [2.118, 4.067, 40.331]], "species": ["Si", "Si", "Si", "Gd", "Si", "Si", "Gd", "Gd", "Ga", "O", "Gd", "O", "O", "Ga", "Gd", "Gd", "Gd", "Si", "O", "O", "O", "O", "O", "O", "O", "Gd", "Gd", "Ga", "Ga", "Ga", "Ga", "O", "O", "O", "O", "O", "O", "O", "O", "O", "Ga", "Ga", "Ga", "Ga", "Ga", "Ga", "O", "O", "O", "O", "O", "O", "O", "O", "O", "Ga", "Ga", "Ga", "Ga", "Ga", "Ga", "O", "O", "O", "O", "O", "O", "O", "O", "O", "Ga", "Ga", "Ga", "Ga", "Ga", "Ga", "O", "O", "O", "O", "O", "O", "O", "O", "O", "Ga", "Ga", "Ga", "Ga", "Ga", "Ga", "O", "O", "O", "O", "O", "O", "O", "O", "O", "Ga", "Ga", "Ga", "Ga", "Ga", "Ga", "O", "O", "O", "O", "O", "O", "O", "O", "O", "Ga", "Ga", "Ga", "Ga", "Ga", "Ga", "O", "O", "O", "O", "O", "O", "O", "O", "O", "Ga", "Ga", "Ga", "Ga", "Ga", "Ga", "O", "O", "O", "O", "O", "O", "O", "O", "O", "Ga", "Ga", "Ga", "Ga", "Gd", "Ga", "O", "O", "O", "O", "O", "O", "Gd", "Gd", "Gd", "Gd", "O", "O", "O", "Ga", "Si", "Si", "Gd", "Gd", "Gd", "Gd", "Si", "O", "Si", "Gd", "Si", "Gd", "Si", "Si", "Gd", "Gd", "Gd", "Gd", "Si", "Si", "Si", "Gd", "Gd", "Gd", "Gd", "Gd"], "cartesian_positions_angstrom": [[-4.142, 8.581, -15.729], [1.551, 3.152, -14.948], [1.13, 9.223, -14.749], [-1.33, 7.754, -14.494], [-4.705, 7.032, -14.006], [0.502, 5.012, -13.871], [-0.893, 11.444, -13.277], [-0.559, 2.267, -13.003], [-3.021, 5.334, -14.436], [-0.393, 10.126, -11.687], [1.728, 6.876, -11.971], [2.632, 8.832, -11.258], [-1.175, 12.911, -11.419], [-1.366, 5.233, -12.362], [-3.706, 6.529, -11.243], [1.342, 10.598, -10.442], [-1.953, 9.372, -10.445], [-0.604, 1.577, -10.171], [1.256, 6.582, -9.856], [4.16, 7.512, -9.367], [-2.125, 7.363, -9.489], [0.732, 12.493, -9.372], [-1.372, 2.672, -9.167], [-0.036, 9.423, -9.058], [1.881, 3.539, -9.204], [2.961, 5.537, -9.033], [-0.136, 7.158, -8.392], [-3.274, 6.593, -8.194], [0.024, 10.247, -7.378], [1.54, 3.043, -7.466], [-1.478, 2.906, -7.336], [1.45, 6.24, -6.726], [-1.725, 6.32, -6.853], [1.534, 11.188, -6.98], [-1.427, 11.331, -7.005], [-0.001, 3.911, -6.979], [0.081, 13.643, -6.736], [-3.053, 8.686, -6.789], [-0.03, 8.58, -6.569], [3.012, 8.621, -6.608], [-1.58, 7.921, -5.554], [-0.011, 0.595, -5.649], [1.543, 7.895, -5.569], [3.063, 5.272, -5.576], [0.066, 5.232, -5.581], [-3.028, 5.246, -5.615], [3.05, 6.958, -4.605], [-0.034, 6.941, -4.606], [-3.048, 7.006, -4.611], [-1.503, 4.546, -4.693], [0.02, 11.922, -4.653], [1.561, 4.545, -4.637], [-1.526, 9.468, -4.442], [0.008, 2.093, -4.436], [1.517, 9.434, -4.403], [-1.519, 2.919, -3.778], [0.0, 10.288, -3.778], [1.519, 2.919, -3.778], [3.038, 6.838, -2.711], [0.0, 6.838, -2.711], [-3.038, 6.838, -2.711], [-1.519, 7.698, -2.136], [0.0, 0.329, -2.136], [1.519, 7.698, -2.136], [3.038, 5.181, -1.928], [0.0, 5.181, -1.928], [-3.038, 5.181, -1.928], [-1.519, 2.778, -1.917], [0.0, 10.147, -1.917], [1.519, 2.778, -1.917], [-1.519, 4.521, -0.912], [0.0, 11.89, -0.912], [1.519, 4.521, -0.912], [-1.519, 9.18, -0.887], [0.0, 1.811, -0.887], [1.519, 9.18, -0.887], [-1.519, 10.923, 0.118], [0.0, 3.554, 0.118], [1.519, 10.923, 0.118], [3.038, 8.52, 0.129], [0.0, 8.52, 0.129], [-3.038, 8.52, 0.129], [-1.519, 6.003, 0.337], [0.0, 13.372, 0.337], [1.519, 6.003, 0.337], [3.038, 6.863, 0.912], [0.0, 6.863, 0.912], [-3.038, 6.863, 0.912], [-1.519, 10.782, 1.979], [0.0, 3.413, 1.979], [1.519, 10.782, 1.979], [-1.519, 4.273, 2.554], [0.0, 11.642, 2.554], [1.519, 4.273, 2.554], [-1.519, 9.124, 2.762], [0.0, 1.755, 2.762], [1.519, 9.124, 2.762], [3.038, 6.722, 2.774], [0.0, 6.722, 2.774], [-3.038, 6.722, 2.774], [3.038, 8.465, 3.778], [0.0, 8.465, 3.778], [-3.038, 8.465, 3.778], [-1.519, 5.754, 3.804], [0.0, 13.123, 3.804], [1.519, 5.754, 3.804], [-1.527, 7.508, 4.838], [-0.006, 0.139, 4.827], [1.523, 7.501, 4.852], [3.036, 5.107, 4.85], [-0.001, 5.122, 4.861], [-3.034, 5.107, 4.858], [-1.497, 2.537, 5.083], [0.005, 9.903, 5.063], [1.507, 2.535, 5.098], [-1.515, 10.798, 5.547], [0.001, 3.459, 5.597], [1.529, 10.788, 5.543], [-1.527, 7.392, 6.668], [4.52, 7.415, 6.655], [1.516, 7.36, 6.689], [-0.004, 8.192, 7.36], [-3.066, 8.174, 7.395], [3.018, 8.217, 7.394], [-1.5, 10.617, 7.418], [-1.499, 5.761, 7.519], [1.534, 10.645, 7.432], [-0.015, 3.316, 7.497], [-0.017, 13.115, 7.43], [1.501, 5.726, 7.535], [-3.049, 5.058, 8.327], [-3.04, 9.789, 8.394], [0.005, 9.724, 8.458], [3.051, 5.052, 8.438], [2.991, 9.784, 8.517], [-0.01, 5.038, 8.572], [-0.001, 11.432, 9.392], [1.663, 4.026, 9.476], [-1.576, 4.097, 9.556], [-0.038, 1.829, 9.705], [-1.592, 9.046, 9.67], [1.474, 9.092, 9.715], [0.028, 6.458, 9.884], [-3.083, 6.353, 9.923], [3.114, 6.477, 9.839], [-4.531, 7.41, 10.377], [1.571, 7.337, 10.391], [-1.53, 7.31, 10.369], [-1.767, 10.739, 10.969], [1.321, 11.373, 11.186], [-0.204, 2.657, 11.538], [0.135, 0.86, 12.075], [0.822, 4.025, 12.148], [1.737, 6.972, 12.211], [-1.549, 7.038, 12.173], [2.704, 10.18, 12.381], [0.522, 12.665, 12.723], [3.039, 5.175, 13.308], [-0.124, 5.74, 13.164], [-3.214, 7.149, 13.646], [2.298, 8.471, 13.787], [3.784, 6.949, 14.525], [1.11, 6.787, 14.642], [-1.635, 5.905, 14.847], [-1.146, 9.694, 14.57], [1.315, 3.626, 15.524], [-2.808, 8.657, 16.266], [2.165, 12.163, 16.529], [3.421, 6.835, 16.688], [-0.12, 2.618, 17.872], [-0.199, 7.265, 16.223], [1.711, 9.391, 16.903], [0.305, 12.675, 17.609], [1.245, 5.099, 17.487], [-0.938, 10.676, 17.413], [3.291, 8.12, 19.754], [-3.105, 7.118, 19.255], [-1.618, 9.672, 20.079], [-0.748, 5.24, 19.179], [2.702, 5.225, 19.938], [1.523, 10.736, 19.778], [0.24, 2.932, 21.2], [0.448, 7.643, 20.786], [2.114, 9.853, 22.57], [1.265, 5.352, 22.536], [-2.256, 8.252, 21.94], [-1.907, 5.448, 22.519], [-0.857, 10.653, 22.828], [3.94, 7.119, 22.504], [-0.33, 3.344, 24.642], [0.791, 7.785, 24.35]]}, "structure_relaxed_in_r2scan": {"lattice_angstrom": [[4.557, 7.369, 0.0], [-4.557, 7.369, 0.0], [2.248, 4.587, 40.055]], "species": ["Si", "Si", "Si", "Gd", "Si", "Si", "Gd", "Gd", "Ga", "O", "Gd", "O", "O", "Ga", "Gd", "Gd", "Gd", "Si", "O", "O", "O", "O", "O", "O", "O", "Gd", "Gd", "Ga", "Ga", "Ga", "Ga", "O", "O", "O", "O", "O", "O", "O", "O", "O", "Ga", "Ga", "Ga", "Ga", "Ga", "Ga", "O", "O", "O", "O", "O", "O", "O", "O", "O", "Ga", "Ga", "Ga", "Ga", "Ga", "Ga", "O", "O", "O", "O", "O", "O", "O", "O", "O", "Ga", "Ga", "Ga", "Ga", "Ga", "Ga", "O", "O", "O", "O", "O", "O", "O", "O", "O", "Ga", "Ga", "Ga", "Ga", "Ga", "Ga", "O", "O", "O", "O", "O", "O", "O", "O", "O", "Ga", "Ga", "Ga", "Ga", "Ga", "Ga", "O", "O", "O", "O", "O", "O", "O", "O", "O", "Ga", "Ga", "Ga", "Ga", "Ga", "Ga", "O", "O", "O", "O", "O", "O", "O", "O", "O", "Ga", "Ga", "Ga", "Ga", "Ga", "Ga", "O", "O", "O", "O", "O", "O", "O", "O", "O", "Ga", "Ga", "Ga", "Ga", "Gd", "Ga", "O", "O", "O", "O", "O", "O", "Gd", "Gd", "Gd", "Gd", "O", "O", "O", "Ga", "Si", "Si", "Gd", "Gd", "Gd", "Gd", "Si", "O", "Si", "Gd", "Si", "Gd", "Si", "Si", "Gd", "Gd", "Gd", "Gd", "Si", "Si", "Si", "Gd", "Gd", "Gd", "Gd", "Gd"], "cartesian_positions_angstrom": [[-3.918, 8.608, -15.539], [1.645, 3.326, -14.57], [1.376, 8.863, -14.912], [-1.21, 7.891, -14.099], [-4.308, 6.854, -14.042], [0.204, 5.132, -13.959], [-0.16, 11.124, -13.806], [-0.744, 2.266, -13.094], [-2.335, 5.201, -14.109], [-0.197, 10.015, -11.914], [1.889, 6.676, -11.934], [2.662, 8.786, -11.242], [-1.047, 12.799, -11.168], [-1.031, 5.294, -11.857], [-3.603, 6.543, -11.166], [1.362, 10.661, -10.448], [-1.975, 9.61, -10.692], [-0.588, 1.612, -10.171], [1.389, 6.659, -9.788], [4.219, 7.598, -9.28], [-2.198, 7.637, -9.484], [0.867, 12.595, -9.239], [-1.37, 2.678, -9.145], [-0.085, 9.547, -9.098], [1.846, 3.585, -9.206], [3.046, 5.574, -8.897], [-0.203, 7.221, -8.538], [-3.304, 6.821, -8.161], [0.014, 10.254, -7.384], [1.53, 3.012, -7.512], [-1.473, 2.895, -7.327], [1.471, 6.21, -6.672], [-1.729, 6.332, -6.843], [1.531, 11.132, -6.916], [-1.453, 11.289, -6.953], [0.014, 3.874, -6.929], [0.055, 13.641, -6.709], [-3.09, 8.642, -6.818], [-0.029, 8.568, -6.608], [3.01, 8.612, -6.58], [-1.574, 7.906, -5.577], [-0.031, 0.579, -5.62], [1.527, 7.887, -5.59], [3.04, 5.264, -5.549], [0.076, 5.231, -5.582], [-3.031, 5.243, -5.64], [3.05, 6.965, -4.58], [-0.048, 6.954, -4.596], [-3.051, 7.01, -4.6], [-1.503, 4.561, -4.676], [0.021, 11.937, -4.622], [1.55, 4.57, -4.567], [-1.528, 9.459, -4.444], [0.007, 2.083, -4.413], [1.512, 9.42, -4.38], [-1.519, 2.919, -3.778], [0.0, 10.288, -3.778], [1.519, 2.919, -3.778], [3.038, 6.838, -2.711], [0.0, 6.838, -2.711], [-3.038, 6.838, -2.711], [-1.519, 7.698, -2.136], [0.0, 0.329, -2.136], [1.519, 7.698, -2.136], [3.038, 5.181, -1.928], [0.0, 5.181, -1.928], [-3.038, 5.181, -1.928], [-1.519, 2.778, -1.917], [0.0, 10.147, -1.917], [1.519, 2.778, -1.917], [-1.519, 4.521, -0.912], [0.0, 11.89, -0.912], [1.519, 4.521, -0.912], [-1.519, 9.18, -0.887], [0.0, 1.811, -0.887], [1.519, 9.18, -0.887], [-1.519, 10.923, 0.118], [0.0, 3.554, 0.118], [1.519, 10.923, 0.118], [3.038, 8.52, 0.129], [0.0, 8.52, 0.129], [-3.038, 8.52, 0.129], [-1.519, 6.003, 0.337], [0.0, 13.372, 0.337], [1.519, 6.003, 0.337], [3.038, 6.863, 0.912], [0.0, 6.863, 0.912], [-3.038, 6.863, 0.912], [-1.519, 10.782, 1.979], [0.0, 3.413, 1.979], [1.519, 10.782, 1.979], [-1.519, 4.273, 2.554], [0.0, 11.642, 2.554], [1.519, 4.273, 2.554], [-1.519, 9.124, 2.762], [0.0, 1.755, 2.762], [1.519, 9.124, 2.762], [3.038, 6.722, 2.774], [0.0, 6.722, 2.774], [-3.038, 6.722, 2.774], [3.038, 8.465, 3.778], [0.0, 8.465, 3.778], [-3.038, 8.465, 3.778], [-1.519, 5.754, 3.804], [0.0, 13.123, 3.804], [1.519, 5.754, 3.804], [-1.544, 7.502, 4.825], [-0.025, 0.134, 4.826], [1.503, 7.501, 4.831], [3.029, 5.091, 4.81], [-0.005, 5.1, 4.826], [-3.039, 5.088, 4.813], [-1.521, 2.564, 5.04], [-0.011, 9.932, 5.021], [1.492, 2.568, 5.032], [-1.535, 10.796, 5.569], [-0.015, 3.448, 5.617], [1.509, 10.795, 5.583], [-1.604, 7.382, 6.685], [4.465, 7.393, 6.697], [1.449, 7.379, 6.693], [-0.078, 8.214, 7.305], [-3.128, 8.226, 7.311], [2.955, 8.233, 7.352], [-1.587, 10.645, 7.413], [-1.587, 5.755, 7.515], [1.461, 10.634, 7.432], [-0.067, 3.319, 7.48], [-0.07, 13.08, 7.399], [1.422, 5.761, 7.545], [-3.117, 5.046, 8.449], [-3.153, 9.735, 8.495], [-0.109, 9.748, 8.444], [2.991, 5.047, 8.428], [2.933, 9.779, 8.54], [-0.11, 5.018, 8.583], [-0.054, 11.454, 9.396], [1.559, 4.068, 9.456], [-1.684, 4.091, 9.537], [-0.126, 1.826, 9.665], [-1.635, 9.058, 9.562], [1.362, 9.09, 9.653], [-0.098, 6.423, 9.92], [-3.196, 6.44, 9.842], [3.012, 6.431, 9.844], [-4.658, 6.775, 10.927], [1.478, 7.347, 10.274], [-1.673, 7.367, 10.292], [-2.167, 11.058, 11.155], [0.909, 11.016, 11.406], [-0.382, 2.518, 11.386], [-0.123, 0.808, 12.178], [0.683, 3.885, 12.018], [1.53, 7.166, 12.092], [-1.678, 7.239, 12.106], [2.653, 10.17, 12.354], [0.208, 12.908, 12.347], [3.042, 4.946, 13.87], [-0.157, 5.814, 12.846], [-3.173, 7.314, 13.73], [2.435, 8.325, 13.712], [3.98, 6.729, 14.815], [1.264, 6.313, 14.517], [-1.59, 5.871, 14.658], [0.109, 10.05, 14.712], [2.034, 2.44, 15.115], [-2.824, 8.153, 16.725], [1.62, 12.367, 16.249], [3.478, 6.99, 16.985], [-0.064, 2.965, 17.231], [-0.113, 6.973, 16.178], [1.661, 9.405, 16.642], [0.128, 12.54, 17.988], [1.395, 5.314, 18.228], [-1.136, 10.521, 17.509], [3.699, 8.561, 19.872], [-2.653, 7.59, 19.427], [-0.981, 9.872, 20.3], [-0.848, 5.384, 18.839], [3.697, 5.486, 20.044], [1.757, 10.807, 19.481], [0.86, 3.477, 20.636], [0.904, 7.542, 20.264], [2.844, 9.771, 21.968], [1.798, 5.571, 22.376], [-1.59, 8.472, 22.108], [-1.544, 5.566, 22.241], [-0.418, 11.01, 22.986], [4.616, 7.469, 22.664], [0.04, 3.501, 24.368], [1.063, 8.04, 23.878]]}}], "notes_on_the_results": {"why_null": "Values of barrier_standard_error_eV, barrier_standard_error_is and rough_electron_barriers_at_the_semiconductors_upper_and_lower_faces_from_the_field_in_its_middle_eV that aren't known to be sound are left out.", "notes": ["in cell 1 one or more of the contact's atoms have at least four O neighbours, as in their oxide, which the mixed layer's thickness can miss; the barrier is that of this reacted interface", "in cell 1 the two interfaces together hold much more O than the semiconductor's formula gives, as the search could add and remove atoms; a real contact with less O to draw on could have another barrier", "in the cell part of the thin contact has sheared or left its crystal's sites, and the interface energy includes what that gained", "at electron barriers under 0.31 eV the Fermi level is inside r²SCAN's own conduction band, whose electrons may hold the barrier up", "in its cell the two crystals have mixed, so the interface isn't abrupt: the barrier there is that of the mixed layer found, and not of the contact's own crystal and face, and the interface energy includes the heat of that reaction, as far as this thin cell and short search let it go", "the search could add or remove atoms at the chemical potentials given, as if from a reservoir, and the interface energy includes what that gained; had the two crystals been their only source, with pure elements left over, the same cells would give −3.01 J/m², or less if those elements reacted in turn", "the valence edge is the highest level on the k-mesh, without spin–orbit coupling, so the gap and the hole barrier may be a little over this method's converged values", "the bulk lattices, and any relaxation that isn't's, with its printed forces, are from older builds, which hold a lanthanide's 4f shell in the core by other PAW files: pslibrary's, with an added f projector"]}, "run_times": ["structure search with the learned potential PET-MAD (191 atoms): 929 s on 16 vCPUs (AMD EPYC).", "r²SCAN relaxation (191 atoms): 4,151 s on 16 vCPUs (Intel Xeon).", "r²SCAN single point of a contact's cell (191 atoms): 120 s on 32 vCPUs (AMD EPYC).", "r²SCAN single point of the bulk semiconductor in the DFT code (10 atoms): 6 s on 16 vCPUs (AMD EPYC).", "r²SCAN single points of the bulk references in the DFT code, 5 runs (2 to 16 atoms): 6 to 12 s each on 8 vCPUs (AMD EPYC, Intel Xeon).", "r²SCAN single points of the bulk references in the DFT code (2 atoms): 5 s on 16 vCPUs (AMD EPYC)."]}